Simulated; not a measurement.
{"material": "amorphous B₀.₆Si₀.₄O₁.₇ on monolayer MoS₂", "family": "amorphous insulators on monolayer channels", "design": {"channel": "MoS2", "host": "B", "guest": "Si", "share": 0.4, "nitrogen": 0}, "what": "one periodic stack of amorphous B₀.₆Si₀.₄O₁.₇ and monolayer MoS₂, with two interfaces", "formula": "Mo12B30H8O89S24Si20", "method": "A stack is periodic, with one perfect trigonal prismatic sheet of 12 formula units between the two faces of a film of the insulator. The film was melted and quenched alone by the learned potential PET-MAD, with every mass set to 25 u, and four hydrogens on each face, which extra anions balance (two H₂O in an oxide). Restraints kept it within 21 Å, the anions apart, and each hydrogen on an anion near its face. That potential, with D3's dispersion, laid the sheet on the film and set the stack's height. Then r²SCAN+rVV10 relaxed its atoms for up to about eight steps at Γ, and r²SCAN at one other k-point lined up the sheet and the film's middle by the potentials at their atoms. The insulator's edges are medians over 6 cells of the glass alone, which PET-MAD quenched and r²SCAN relaxed. They are from PBE0 with 1/ε∞ of exact exchange, in one snapshot of PET-MAD's zero-point and 300 K vibrations. The sheet is cut from the 2H crystal, as r²SCAN+rVV10 relaxes that. Its edges are the free sheet's in HSE06, each moved as spin–orbit coupling moves r²SCAN's. The code is our DFT code, but for the crystal, the spin–orbit shifts and the glass's ε∞, which are VASP's.", "check_against_measurements": {"summary": "This method failed its check, against 20 barriers for holes by photoemission on MoS₂ and WS₂ of one or more layers. A change of insulator was 1.31 eV off (root mean square), where 0.5 was allowed and predicting no change gives 1.28. The values were 1.0 eV off, and the worst, one each of TiO₂ and ZnO, 2.5 eV. Three changes of channel on silica were 0.95 eV off, against 0.57. Six conduction edges by internal photoemission were from 0.4 eV too low to 1.4 eV too high. These figures are from before hydrogen was tethered to the anions in the melt. The channel's gap, which the barrier for electrons subtracts, is unchecked, as are the density, the permittivity and the bonds.", "properties": {}}, "caveats": ["The barriers rest on the dipoles of the film's faces, which the potential and the assumed amount of hydrogen set, and the standard errors leave that out. The potential feels no long-range field, and nothing keeps a film unpolarised. So a stack's barriers are for the film's middle, between faces whose own can differ by 2 eV. An insulator that is grown on a sheet may meet it quite differently, and its screening of the sheet's gap isn't included.", "A stack has a gap if r²SCAN gives it over 0.3 eV at its one k-point. The others are averaged in, and the mean is unsound if they are the majority.", "By our own rule, a cell is partly crystallised if its cations' strongest Bragg peak is over half a perfect crystal's. Glassy ones have 0.15 to 0.4 of it, and some lie between.", "The hybrid's gaps of these glasses can miss those of real films by about 2 eV either way. Silica's is 9.9 eV against a measured 8.9 (Afanas'ev and Stesmans, 2000).", "The quick quench leaves defects in some films, such as molecules of water, or silicon with under four anions."], "this_stack": {"electron_barrier_ev": 4.679, "hole_barrier_ev": 3.722, "r2scan_gap_at_one_k_point_ev": 0.011}, "mean_of_all_stacks": {"electron_barrier_ev": 3.873, "hole_barrier_ev": 4.527, "percent_with_a_gap": 93.75}, "partly_crystallised": false, "strongest_bragg_peak_of_the_cations": 0.155, "closest_pair_across_without_hydrogen": {"atoms": "S–Si", "angstrom": 2.66}, "hydrogens_on_no_anion": 0, "oxygens_with_two_or_more_hydrogens": 1, "silicons_with_under_four_anions": 1, "quench_ps": 14.4, "structure_from_learned_potential": {"lattice_angstrom": [[11.0, 0.0, 0.0], [-5.5, 9.526, 0.0], [0.0, 0.0, 27.185]], "sites_fractional": [["Mo", 0.1752, 0.6748, 0.0571], ["S", 0.8432, 0.3429, 0.9997], ["S", 0.8417, 0.3419, 0.1142], ["Mo", 0.3421, 0.0089, 0.0572], ["S", 0.0088, 0.6752, 0.9999], ["S", 0.0089, 0.6754, 0.1142], ["Mo", 0.1759, 0.1759, 0.0571], ["S", 0.842, 0.842, 0.0002], ["S", 0.8428, 0.8423, 0.1141], ["Mo", 0.3417, 0.5085, 0.0568], ["S", 0.0098, 0.1762, 0.0004], ["S", 0.0089, 0.1761, 0.1144], ["Mo", 0.508, 0.8412, 0.0564], ["S", 0.1752, 0.5088, 0.9999], ["S", 0.176, 0.5093, 0.1146], ["Mo", 0.508, 0.3419, 0.0571], ["S", 0.1753, 0.0096, 0.0002], ["S", 0.1754, 0.0093, 0.1145], ["Mo", 0.6751, 0.675, 0.0572], ["S", 0.3416, 0.3416, 0.9997], ["S", 0.3421, 0.3433, 0.114], ["Mo", 0.8426, 0.0088, 0.057], ["S", 0.5086, 0.6745, 0.9994], ["S", 0.5084, 0.6759, 0.114], ["Mo", 0.6753, 0.1764, 0.0564], ["S", 0.3409, 0.8418, 0.9997], ["S", 0.3424, 0.842, 0.1141], ["Mo", 0.8422, 0.5085, 0.0571], ["S", 0.5076, 0.1755, 0.9997], ["S", 0.5091, 0.1759, 0.1142], ["Mo", 0.0093, 0.8422, 0.0571], ["S", 0.6751, 0.5081, 0.0002], ["S", 0.6752, 0.5089, 0.1142], ["Mo", 0.0092, 0.3434, 0.0574], ["S", 0.6757, 0.0089, 0.9993], ["S", 0.675, 0.0091, 0.1126], ["Si", 0.1265, 0.6846, 0.2912], ["O", 0.4823, 0.6457, 0.7051], ["O", 0.7942, 0.2334, 0.4132], ["Si", 0.9069, 0.4958, 0.7256], ["B", 0.3309, 0.9491, 0.2633], ["O", 0.825, 0.1252, 0.796], ["O", 0.503, 0.6312, 0.7909], ["O", 0.9413, 0.336, 0.3008], ["O", 0.3934, 0.7565, 0.5511], ["B", 0.5095, 0.2987, 0.6487], ["O", 0.1334, 0.1017, 0.262], ["O", 0.5239, 0.1931, 0.6705], ["O", 0.9697, 0.6548, 0.2773], ["B", 0.1816, 0.0979, 0.4654], ["O", 0.4266, 0.261, 0.6072], ["Si", 0.7857, 0.3294, 0.4573], ["B", 0.2652, 0.9848, 0.4121], ["O", 0.9174, 0.3889, 0.7651], ["O", 0.1288, 0.1351, 0.4269], ["B", 0.4818, 0.8802, 0.3129], ["B", 0.6062, 0.1217, 0.5219], ["O", 0.93, 0.0122, 0.548], ["O", 0.2101, 0.9822, 0.6374], ["O", 0.4149, 0.8087, 0.3518], ["Si", 0.1216, 0.482, 0.6602], ["O", 0.7969, 0.8394, 0.6084], ["O", 0.6445, 0.2262, 0.4898], ["O", 0.084, 0.3588, 0.6211], ["O", 0.137, 0.444, 0.3522], ["O", 0.8262, 0.0687, 0.6144], ["O", 0.2868, 0.685, 0.7514], ["Si", 0.6942, 0.4355, 0.3785], ["B", 0.8777, 0.1954, 0.3082], ["O", 0.4686, 0.4076, 0.539], ["O", 0.2597, 0.6614, 0.4134], ["O", 0.3783, 0.506, 0.39], ["Si", 0.805, 0.1486, 0.6674], ["O", 0.2218, 0.033, 0.3724], ["Si", 0.9427, 0.2575, 0.7654], ["O", 0.7167, 0.1121, 0.5454], ["B", 0.0833, 0.1735, 0.2936], ["Si", 0.2326, 0.5086, 0.399], ["O", 0.3748, 0.0871, 0.7856], ["O", 0.2164, 0.1228, 0.7177], ["O", 0.9861, 0.9075, 0.8944], ["O", 0.7862, 0.6426, 0.6679], ["B", 0.2847, 0.7755, 0.3802], ["Si", 0.8847, 0.7857, 0.6428], ["O", 0.1513, 0.123, 0.5125], ["B", 0.4745, 0.4772, 0.4081], ["O", 0.9263, 0.2026, 0.7075], ["Si", 0.804, 0.0318, 0.8447], ["O", 0.7258, 0.5675, 0.2688], ["O", 0.75, 0.1346, 0.3335], ["Si", 0.3019, 0.7383, 0.8072], ["O", 0.9964, 0.6548, 0.7468], ["B", 0.327, 0.6242, 0.5308], ["O", 0.225, 0.8179, 0.2544], ["O", 0.2952, 0.3788, 0.5953], ["O", 0.3476, 0.2835, 0.2322], ["Si", 0.5036, 0.0395, 0.6738], ["B", 0.1442, 0.8694, 0.6053], ["O", 0.4121, 0.5807, 0.5107], ["O", 0.6649, 0.005, 0.8737], ["B", 0.1585, 0.1138, 0.3786], ["O", 0.939, 0.1153, 0.882], ["O", 0.6361, 0.5716, 0.7387], ["O", 0.2608, 0.6422, 0.6537], ["O", 0.1584, 0.733, 0.8251], ["O", 0.6552, 0.2802, 0.3575], ["Si", 0.0779, 0.4028, 0.4968], ["O", 0.3319, 0.0668, 0.2473], ["O", 0.985, 0.4892, 0.6753], ["O", 0.2022, 0.4499, 0.7061], ["O", 0.1435, 0.5523, 0.2754], ["O", 0.6544, 0.0529, 0.691], ["B", 0.4066, 0.9875, 0.7698], ["O", 0.758, 0.4477, 0.4339], ["B", 0.8521, 0.9665, 0.5884], ["O", 0.6721, 0.0643, 0.2229], ["O", 0.3221, 0.4192, 0.8243], ["O", 0.0929, 0.3067, 0.79], ["O", 0.5564, 0.4514, 0.377], ["O", 0.9038, 0.7069, 0.8294], ["B", 0.4524, 0.4845, 0.5021], ["Si", 0.386, 0.891, 0.5702], ["B", 0.388, 0.5624, 0.8193], ["O", 0.2581, 0.034, 0.4592], ["Si", 0.1319, 0.0503, 0.6677], ["Si", 0.8496, 0.7942, 0.8615], ["O", 0.4565, 0.9695, 0.2838], ["O", 0.3096, 0.0201, 0.895], ["B", 0.7331, 0.2169, 0.3672], ["B", 0.6918, 0.957, 0.2173], ["Si", 0.325, 0.6175, 0.7056], ["O", 0.1212, 0.1679, 0.6352], ["B", 0.5441, 0.6128, 0.7442], ["O", 0.3359, 0.6401, 0.8423], ["O", 0.0026, 0.7805, 0.6075], ["O", 0.145, 0.33, 0.2759], ["O", 0.0322, 0.2535, 0.5259], ["O", 0.4065, 0.9592, 0.7212], ["B", 0.8394, 0.5926, 0.2972], ["O", 0.933, 0.1154, 0.293], ["O", 0.928, 0.3967, 0.4901], ["B", 0.3994, 0.3504, 0.581], ["O", 0.1317, 0.1802, 0.3434], ["B", 0.2657, 0.1456, 0.2482], ["O", 0.1682, 0.7366, 0.3467], ["B", 0.0923, 0.4231, 0.3021], ["O", 0.1044, 0.9139, 0.7807], ["B", 0.6749, 0.8367, 0.3253], ["B", 0.0396, 0.1345, 0.5269], ["O", 0.9742, 0.923, 0.6792], ["Si", 0.0387, 0.7501, 0.795], ["O", 0.314, 0.8968, 0.4095], ["O", 0.7997, 0.8861, 0.8296], ["B", 0.2054, 0.3029, 0.808], ["B", 0.7781, 0.1541, 0.5881], ["O", 0.7117, 0.864, 0.2008], ["O", 0.459, 0.946, 0.6245], ["O", 0.4736, 0.023, 0.5329], ["O", 0.7858, 0.2444, 0.624], ["Si", 0.0535, 0.0763, 0.9067], ["O", 0.5657, 0.4302, 0.6651], ["O", 0.746, 0.8053, 0.3506], ["O", 0.183, 0.5394, 0.5302], ["O", 0.4224, 0.9061, 0.8055], ["O", 0.7182, 0.6873, 0.8953], ["O", 0.8181, 0.5512, 0.345], ["O", 0.2226, 0.847, 0.5725], ["O", 0.7474, 0.4447, 0.7163], ["B", 0.1708, 0.3012, 0.6179], ["O", 0.5981, 0.8684, 0.2963], ["Si", 0.2239, 0.0754, 0.7734], ["O", 0.4925, 0.4642, 0.4576], ["O", 0.154, 0.4062, 0.4466], ["O", 0.2029, 0.1762, 0.8113], ["B", 0.6825, 0.521, 0.6966], ["H", 0.7542, 0.6163, 0.2379], ["H", 0.4446, 0.3103, 0.2281], ["H", 0.2442, 0.3748, 0.2693], ["H", 0.6036, 0.0533, 0.2488], ["H", 0.2417, 0.924, 0.8873], ["H", 0.58, 0.9739, 0.8547], ["H", 0.3608, 0.058, 0.8648], ["H", 0.7232, 0.6128, 0.9119]]}, "structure_after_r2scan": {"lattice_angstrom": [[11.0, 0.0, 0.0], [-5.5, 9.526, 0.0], [0.0, 0.0, 27.185]], "sites_fractional": [["Mo", 0.2136, 0.7292, 0.0612], ["S", 0.8807, 0.3964, 0.0041], ["S", 0.8805, 0.3961, 0.1188], ["Mo", 0.3805, 0.0626, 0.0612], ["S", 0.0474, 0.7286, 0.0034], ["S", 0.0476, 0.7309, 0.1184], ["Mo", 0.2132, 0.2288, 0.061], ["S", 0.8818, 0.8997, 0.0035], ["S", 0.8824, 0.897, 0.1179], ["Mo", 0.381, 0.5628, 0.061], ["S", 0.0483, 0.2297, 0.0037], ["S", 0.0473, 0.2292, 0.119], ["Mo", 0.5472, 0.8961, 0.0609], ["S", 0.2138, 0.5627, 0.0039], ["S", 0.2141, 0.5631, 0.1187], ["Mo", 0.547, 0.3962, 0.0614], ["S", 0.2133, 0.0639, 0.0037], ["S", 0.2132, 0.0622, 0.1187], ["Mo", 0.7131, 0.7296, 0.061], ["S", 0.3811, 0.3963, 0.0037], ["S", 0.38, 0.3957, 0.1186], ["Mo", 0.8819, 0.064, 0.0606], ["S", 0.5466, 0.7292, 0.0035], ["S", 0.5471, 0.7291, 0.1183], ["Mo", 0.7134, 0.2293, 0.0611], ["S", 0.3804, 0.8959, 0.0037], ["S", 0.3809, 0.8964, 0.1186], ["Mo", 0.8813, 0.5632, 0.0614], ["S", 0.5469, 0.2296, 0.0039], ["S", 0.5468, 0.2288, 0.1187], ["Mo", 0.0479, 0.8974, 0.0602], ["S", 0.714, 0.5622, 0.0042], ["S", 0.7138, 0.5639, 0.1186], ["Mo", 0.0473, 0.3965, 0.0615], ["S", 0.7135, 0.0634, 0.0033], ["S", 0.715, 0.0627, 0.1175], ["Si", 0.0981, 0.675, 0.2884], ["O", 0.4804, 0.6335, 0.7042], ["O", 0.7841, 0.2208, 0.4101], ["Si", 0.9043, 0.4823, 0.7242], ["B", 0.3207, 0.9383, 0.2614], ["O", 0.8299, 0.1148, 0.799], ["O", 0.4974, 0.6184, 0.7901], ["O", 0.9283, 0.3215, 0.3006], ["O", 0.3839, 0.7422, 0.5505], ["B", 0.5073, 0.2876, 0.6468], ["O", 0.1305, 0.0983, 0.2582], ["O", 0.5197, 0.1812, 0.669], ["O", 0.9446, 0.6483, 0.2722], ["B", 0.1687, 0.0874, 0.46], ["O", 0.4278, 0.2526, 0.6045], ["Si", 0.7742, 0.317, 0.4538], ["B", 0.2519, 0.9759, 0.4061], ["O", 0.9112, 0.3739, 0.7644], ["O", 0.1157, 0.1252, 0.4214], ["B", 0.4582, 0.8496, 0.3072], ["B", 0.6022, 0.1113, 0.5207], ["O", 0.9258, 0.0046, 0.5462], ["O", 0.2064, 0.9696, 0.6388], ["O", 0.3744, 0.7738, 0.3429], ["Si", 0.1202, 0.4684, 0.6591], ["O", 0.7958, 0.831, 0.6069], ["O", 0.6364, 0.2129, 0.4873], ["O", 0.0818, 0.3455, 0.6199], ["O", 0.1331, 0.4331, 0.3482], ["O", 0.8231, 0.059, 0.6135], ["O", 0.2836, 0.6715, 0.7502], ["Si", 0.674, 0.414, 0.3739], ["B", 0.8664, 0.1797, 0.3063], ["O", 0.4709, 0.404, 0.5372], ["O", 0.2305, 0.6449, 0.4085], ["O", 0.3719, 0.5033, 0.3895], ["Si", 0.8008, 0.1361, 0.667], ["O", 0.2132, 0.0284, 0.3661], ["Si", 0.9403, 0.2448, 0.7656], ["O", 0.714, 0.1076, 0.5451], ["B", 0.0764, 0.1682, 0.2887], ["Si", 0.2227, 0.4971, 0.3968], ["O", 0.3648, 0.0708, 0.7864], ["O", 0.2095, 0.1109, 0.7185], ["O", 0.9577, 0.8625, 0.8968], ["O", 0.7792, 0.6344, 0.6683], ["B", 0.2577, 0.758, 0.374], ["Si", 0.8796, 0.7755, 0.6425], ["O", 0.1416, 0.1154, 0.5067], ["B", 0.4648, 0.4663, 0.4062], ["O", 0.9206, 0.1868, 0.7078], ["Si", 0.7976, 0.0096, 0.8449], ["O", 0.7069, 0.5949, 0.2692], ["O", 0.7397, 0.1163, 0.3314], ["Si", 0.2976, 0.7251, 0.8058], ["O", 0.996, 0.6426, 0.7443], ["B", 0.3167, 0.6109, 0.5294], ["O", 0.2042, 0.8116, 0.255], ["O", 0.2898, 0.363, 0.5918], ["O", 0.3588, 0.2899, 0.2532], ["Si", 0.4984, 0.0275, 0.6729], ["B", 0.1402, 0.8582, 0.6061], ["O", 0.3997, 0.5661, 0.5083], ["O", 0.6538, 0.977, 0.8716], ["B", 0.1505, 0.1091, 0.3737], ["O", 0.921, 0.0789, 0.888], ["O", 0.6298, 0.5543, 0.7391], ["O", 0.258, 0.629, 0.6525], ["O", 0.1537, 0.7202, 0.8234], ["O", 0.6381, 0.2579, 0.3541], ["Si", 0.0665, 0.3928, 0.4941], ["O", 0.3317, 0.0633, 0.2491], ["O", 0.9829, 0.4736, 0.6746], ["O", 0.2013, 0.4364, 0.7048], ["O", 0.1204, 0.5434, 0.275], ["O", 0.6495, 0.0408, 0.6902], ["B", 0.4004, 0.9751, 0.7696], ["O", 0.7435, 0.4318, 0.4285], ["B", 0.8502, 0.9584, 0.5871], ["O", 0.6837, 0.0463, 0.2268], ["O", 0.3189, 0.4062, 0.8247], ["O", 0.0926, 0.2991, 0.7891], ["O", 0.534, 0.4267, 0.3737], ["O", 0.894, 0.6832, 0.8262], ["B", 0.4488, 0.4768, 0.5001], ["Si", 0.3809, 0.8794, 0.5694], ["B", 0.3833, 0.5493, 0.819], ["O", 0.2446, 0.0221, 0.4532], ["Si", 0.1271, 0.0384, 0.6681], ["Si", 0.831, 0.7627, 0.8578], ["O", 0.4453, 0.9432, 0.2766], ["O", 0.264, 0.0005, 0.8954], ["B", 0.7202, 0.1993, 0.3646], ["B", 0.7108, 0.9435, 0.2225], ["Si", 0.3228, 0.6048, 0.7043], ["O", 0.119, 0.1555, 0.6345], ["B", 0.5397, 0.5989, 0.7436], ["O", 0.3302, 0.6268, 0.8414], ["O", 0.9988, 0.7691, 0.6084], ["O", 0.1339, 0.3252, 0.2708], ["O", 0.0219, 0.2442, 0.5233], ["O", 0.4022, 0.9494, 0.7208], ["B", 0.8143, 0.5912, 0.2932], ["O", 0.9258, 0.1043, 0.2892], ["O", 0.9177, 0.388, 0.4861], ["B", 0.3987, 0.3409, 0.5783], ["O", 0.1295, 0.1812, 0.3384], ["B", 0.2702, 0.1459, 0.2541], ["O", 0.1313, 0.7182, 0.3456], ["B", 0.0773, 0.4108, 0.2994], ["O", 0.0945, 0.8996, 0.7808], ["B", 0.6338, 0.7937, 0.3319], ["B", 0.0307, 0.1259, 0.5234], ["O", 0.9684, 0.9127, 0.6792], ["Si", 0.0332, 0.7351, 0.793], ["O", 0.2991, 0.8858, 0.4011], ["O", 0.7975, 0.8683, 0.8267], ["B", 0.2017, 0.2905, 0.8081], ["B", 0.7754, 0.1466, 0.5878], ["O", 0.7371, 0.8517, 0.2095], ["O", 0.4536, 0.9325, 0.6239], ["O", 0.47, 0.0102, 0.5318], ["O", 0.784, 0.2354, 0.6244], ["Si", 0.0059, 0.0171, 0.9189], ["O", 0.5616, 0.4184, 0.6641], ["O", 0.6886, 0.758, 0.3632], ["O", 0.1722, 0.528, 0.5281], ["O", 0.4183, 0.8926, 0.8046], ["O", 0.6901, 0.6541, 0.887], ["O", 0.7913, 0.5264, 0.3376], ["O", 0.2185, 0.8393, 0.572], ["O", 0.7457, 0.4335, 0.7144], ["B", 0.1681, 0.2873, 0.6162], ["O", 0.5766, 0.835, 0.2977], ["Si", 0.2152, 0.0615, 0.7739], ["O", 0.4875, 0.4557, 0.4551], ["O", 0.143, 0.3958, 0.4438], ["O", 0.1945, 0.162, 0.812], ["B", 0.6777, 0.5089, 0.6959], ["H", 0.7379, 0.6633, 0.243], ["H", 0.4572, 0.3209, 0.2569], ["H", 0.2357, 0.3702, 0.2691], ["H", 0.6031, 0.0275, 0.2481], ["H", 0.2182, 0.9044, 0.8841], ["H", 0.5722, 0.9511, 0.8512], ["H", 0.332, 0.0521, 0.87], ["H", 0.6902, 0.5804, 0.9061]]}, "definitions": "The barrier for holes is the channel's valence edge less the insulator's, and that for electrons is the insulator's conduction edge less the channel's. By our own rule, the glass's valence edge passes over one filled level for every 20 anions, which in oxides usually puts it 0.2 to 0.7 eV under the highest, and with nitrogen can put it further. Its conduction edge passes over up to as many empty levels that are spread over fewer than ten atoms.", "run_times": ["r²SCAN and HSE06 on the channel in our DFT code, 2 runs (3 to 12 atoms): 8 to 30 s each on 16 vCPUs (AMD EPYC, Intel Xeon).", "melt, quench and vibrations of the glass with PET-MAD, 6 runs (127 atoms): 986 to 2,256 s each on 4 vCPUs (AMD EPYC, Intel Xeon).", "r²SCAN relaxation of the glass in our DFT code, 6 runs (127 atoms): 187 to 671 s each on 16 vCPUs (AMD EPYC).", "levels of the glass in our DFT code, once with HSE06 and twice with dielectric-dependent PBE0, 6 runs (127 atoms): 265 to 367 s each on 16 vCPUs (AMD EPYC, Intel Xeon).", "melt and quench of the film with PET-MAD, 16 runs (147 atoms): 2,147 to 4,354 s each on 4 vCPUs (AMD EPYC).", "relaxation of the sheet on the film with PET-MAD and D3, 16 runs (183 atoms): 515 to 844 s each on 4 vCPUs (AMD EPYC).", "r²SCAN+rVV10 relaxation of the stack in our DFT code, 16 runs (183 atoms): 61 to 147 s each on 16 vCPUs (AMD EPYC, Intel Xeon)."]}